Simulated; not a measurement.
{"formula": "Ba2Cu2F7", "space_group": "P-1", "property": "band gap", "method": {"name": "HSE06, without phonons or spin–orbit coupling", "program": "dft", "known_error": "In our tests on 44 magnetic insulators of 3d metals, HSE06 missed the measured gap, mostly an edge of absorption, by 0.7 eV on average, and was usually too wide."}, "notes": ["HSE06's band edges were sought on its k-mesh, at points where the ground state's bands lie at or near their edges, and where its own levels pointed to a narrower gap. So a place that symmetry doesn't fix is usually taken from those bands, and is only rough.", "Coordinates of k are in the reciprocal axes of the conventional cell.", "The remaining notes are on the crystal's structure and ground state.", "r²SCAN can choose the wrong magnetic order, or give one to a crystal that really has none."], "caution": "The crystal's structure or ground state is in some doubt; see the notes after the results.", "structure": {"cell": {"a": 4.972, "b": 6.151, "c": 6.78, "alpha": 66.16, "beta": 82.35, "gamma": 82.39}, "sites": [["Ba", "2i", 0.2486, 0.6157, 0.2322], ["Cu", "2i", 0.2353, 0.9962, 0.6401], ["F", "1a", 0, 0, 0], ["F", "2i", 0.0558, 0.7784, 0.5571], ["F", "2i", 0.3257, 0.297, 0.6411], ["F", "2i", 0.4785, 0.7509, 0.8307]], "relaxed_in": "r²SCAN", "starting_structure": "a calculated one from the Alexandria database"}, "values": {"band_gap_eV": 0.72, "gap_type": "direct", "valence_top_at": "near k = (0.22, 0.55, 0.27)", "conduction_bottom_at": "near k = (0.22, 0.55, 0.27)", "least_direct_gap_eV": 0.72, "sizes_of_the_largest_moments_within_atomic_spheres_μB": {"Cu": 0.42}}, "ground_state": {"method": "r²SCAN", "program": "dft", "energy_above_hull_meV_per_atom": 135, "band_gap_eV": 0.24, "magnetic_order": "ferromagnetic", "kind_of_order_is_decided_in_this_method": false}, "notes_on_the_results": {"notes": ["Both edges belong to the minority spin.", "The valence bands are as high at the zone-boundary point k = (0.5, 0.5, 0), to within 0.01 eV.", "The conduction bands are as low at the zone-boundary point k = (0, 0.5, 0.5), to within 0.01 eV.", "The remaining notes are on the crystal's structure and ground state.", "The magnetic order is undecided, since the lowest states are too close to rank with confidence."]}, "run_times": {"this_property": ["HSE06 single point with band energies, 3 runs (11 atoms, 45 k-points, spin-polarised): from 36 s (bands at 14 k-points) to 58 s (bands at 10 k-points) on 16 vCPUs (AMD EPYC), summing to 2.2 min.", "PBEsol+U single point, 2 runs (11 atoms, 18 k-points, spin-polarised): 7 to 8 s each on 4 vCPUs (AMD EPYC).", "PBEsol+U search for the lowest filling of the orbitals (11 atoms, 18 k-points, spin-polarised, light settings): 26 s on 4 vCPUs (AMD EPYC).", "Together these used 38 vCPU-minutes."]}}